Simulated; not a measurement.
{"formula": "Hg2Ge2AsP3", "space_group": "C2", "property": "Pockels effect", "method": {"name": "r²SCAN perturbation theory for χ⁽²⁾, the Raman tensors, the Born charges and the vibrations at Γ, in a clamped cell at 0 K and at low optical frequency", "program": "The DFT code, with our own scripts for combining those by Veithen, Gonze and Ghosez's formula", "known_error": "The error of these figures isn't known, since our tests against measurement counted no such run."}, "notes": ["The values leave out spin–orbit coupling.", "The remaining notes are on the crystal's structure and ground state.", "The ground state's two gaps alone don't show whether spin–orbit coupling has inverted the bands."], "caution": "The crystal's structure or ground state is in some doubt; see the notes after the results.", "structure": {"cell": {"a": 12.421, "b": 5.773, "c": 5.803, "beta": 117.37}, "sites": [["Hg", "4c", 0.1303, 0, 0.8684], ["Ge", "4c", 0.1263, 0.4854, 0.38], ["As", "2a", 0, 0.7164, 0], ["P", "2b", 0, 0.2701, 0.5], ["P", "4c", 0.2494, 0.2365, 0.282]], "relaxed_in": "r²SCAN", "starting_structure": "a calculated one from the Open Quantum Materials Database"}, "values": {"largest_r_pm_per_V": null, "largest_n3r_pm_per_V": null, "largest_n3r_over_the_permittivity_along_the_field_pm_per_V": null}, "ground_state": {"method": "r²SCAN", "program": "dft", "energy_above_hull_meV_per_atom": 22, "magnetic_order": "none"}, "notes_on_the_results": {"notes": ["This run failed a check, so its figures are only in these notes, as calculated, and aren't given as values. In r²SCAN the gap is only 0.09 eV, under our limit of 0.3 eV, below which a response of third order may be far off. In r²SCAN the least direct gap is only 0.09 eV, under our limit of 0.7 eV, below which a response of third order depends strongly on the gap, and may not be converged. In r²SCAN the gap is only 0.09 eV, under our limit of 0.1 eV, below which the response to a field may not be converged.", "The electrons' response keeps r²SCAN's own gap, which is about 0.1 eV on its k-mesh, though a mesh can miss the band edges. The cell is clamped, as above its acoustic resonances, so the part that a piezoelectric strain adds is left out.", "r in pm/V, with its electrons' and its ions' parts in brackets, and x along a, y along b and z normal to both: r₃₂ = +25.8 (+21.0, +4.73), r₄₃ = +25.5 (+23.7, +1.87), r₆₃ = +17.9 (+15.3, +2.56), r₅₂ = +16.7 (+13.5, +3.26), r₄₁ = +15.6 (+16.6, −1.06), r₆₁ = +14.1 (+12.9, +1.20), and the other independent entries are smaller.", "The largest coefficient for any polarisation of the light and direction of the field is 45.4 pm/V, for light polarised at θ = 50° from z and φ = 53° from x, and a field at θ = 48° from z and φ = 53° from x. The clamped permittivity along that field is 23.1.", "Of that coefficient, taken as positive, the electrons give +40.9 pm/V and the ions +4.52. The ions' largest part comes from the vibration at 94 cm⁻¹ (+1.15 pm/V, with its kinetic energy 46% on Ge, 36% on Hg and 16% on P).", "The electrons' refractive index n at low frequency is 4.014 for light polarised at θ = 42° from z and φ = 180° from x; 4.054 along b; 4.387 at θ = 48° from z and φ = 0° from x (x lies along a, and z is normal to a and b). A field E changes the refractive index n by −n³rE/2.", "The product n³r reaches 3508 pm/V, for about the same light and field as r.", "The ratio of n³r to the clamped permittivity along the field reaches 155 pm/V, for light polarised at θ = 46° from z and φ = 42° from x, and a field at θ = 55° from z and φ = 71° from x. There n is 4.293, the clamped permittivity is 22.3, and r is 43.7 pm/V, of which the electrons give +38.2 pm/V and the ions +5.48. The ions' largest parts come from the vibrations at 94 cm⁻¹ (+1.70 pm/V, with its kinetic energy 46% on Ge, 36% on Hg and 16% on P) and 357 cm⁻¹ (+0.77 pm/V, with 78% on P and 22% on Ge).", "The remaining notes are on the crystal's structure and ground state.", "In r²SCAN, a gap as narrow as this crystal's is often half the real one, or less."]}, "run_times": {"this_property": ["r²SCAN DFPT Raman tensors and χ⁽²⁾ with their ground state (8 atoms, 4×4×4 k-mesh, 10×10×10 k-mesh for the density and further k-points of its own for the field's response): 32 min on 16 vCPUs (AMD EPYC).", "r²SCAN DFPT Γ-point phonons, permittivity and Born charges with their ground state (8 atoms, 200 k-points, 7×7×7 k-mesh for the density and further k-points of its own for the field's response): 8.9 min on 4 vCPUs (AMD EPYC 9R45).", "Together these used 9.1 vCPU-hours."]}}